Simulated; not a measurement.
{"formula": "LiCl", "space_group": "Fm-3m", "property": "the optical frequencies, with the atoms that move in each", "method": {"name": "lattice dynamics at Γ, starting from the crystal as relaxed in r²SCAN+D4", "program": "our DFT code", "run_in": "r²SCAN+D4", "as_run": ["Our DFT code calculated the vibrations at Γ from displacements in r²SCAN+D4, for the relaxed crystal."], "in_general": "The harmonic frequencies at the zone centre of the primitive cell are calculated in the ground state's own method and magnetic order, for a metal or an insulator. They leave out the longitudinal shift, anharmonicity and the rest of the zone, so they can't show that a crystal is stable. Against 15 or more crystals' measurements, r²SCAN's and HSE06's highest frequency was typically 2 or 3% off, more if soft. Our DFT code gives the force constants, or VASP the forces on displaced atoms, from which our own scripts take them. The scripts impose the crystal's symmetry and the acoustic sum rule, and find the modes."}, "notes": ["Our DFT code calculated the vibrations at Γ from displacements in r²SCAN+D4, for the relaxed crystal."], "values": {"lowest_optical_vibration_at_Γ_in_cm⁻¹": 200, "highest_vibration_at_Γ_without_the_longitudinal_shift_in_cm⁻¹": 200}, "structure": {"cell": {"a": 5.092}, "sites": [["Li", "4a", 0, 0, 0], ["Cl", "4b", 0.5, 0.5, 0.5]], "relaxed_in": "r²SCAN+D4", "starting_structure": "a measured one from the Crystallography Open Database"}, "notes_on_the_results": {"notes": ["Optical vibrations at Γ in cm⁻¹: 200 (×3). Its kinetic energy is 84% Li and 16% Cl. In a polar crystal these are the transverse frequencies.", "Each element's frequency in cm⁻¹, if one of its atoms moved in every primitive cell, all in step, with the other atoms held, as a root mean square over sites and directions: Li 183 and Cl 81. That leaves out the forces between an atom and its own copies, the nearest 3.6 Å away, so an atom that moved alone could be far faster. The root mean square of all the frequencies at Γ, with the three acoustic ones as zero, is 142 cm⁻¹."]}, "run_times": {"this_calculation": ["Our DFT code, r²SCAN+D4 finite-difference Γ-point phonons with their ground state (2 atoms, 7×7×7 k-mesh): 17 s on 4 vCPUs (Intel Xeon)."]}}